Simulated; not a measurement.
{"formula": "Zn(OH)2", "space_group": "P2_12_12_1", "property": "a calculation that gave no result", "of": {"calculation": "Bader's analysis"}, "method": {"name": "Bader's analysis, for the crystal as relaxed in r²SCAN", "program": "dft"}, "notes": ["The remaining notes are on the crystal's structure and ground state.", "The gap in r²SCAN is typically 20 to 30% too narrow, by our tests."], "caution": "The crystal's structure or ground state is in some doubt; see the notes after the results.", "structure": {"cell": {"a": 4.834, "b": 5.075, "c": 8.533}, "sites": [["Zn", "4a", 0.0717, 0.1471, 0.1238], ["O", "4a", 0.1155, 0.6176, 0.5789], ["O", "4a", 0.1759, 0.8175, 0.2238], ["H", "4a", 0.0325, 0.1391, 0.8427], ["H", "4a", 0.2487, 0.68, 0.1537]], "relaxed_in": "r²SCAN", "starting_structure": "a measured one, of the deuterated compound, from the Crystallography Open Database"}, "ground_state": {"method": "r²SCAN", "program": "dft", "energy_above_hull_meV_per_atom": 0, "magnetic_order": "none"}, "notes_on_the_results": {"notes": ["The DFT code has no result, since this run didn't finish.", "The remaining notes are on the crystal's structure and ground state.", "Only estimates put some other structures of this formula higher, so one may still be lower. They rest partly on a stored DFT result in the DFT code's r²SCAN+rVV10, shifted by a fit to the scale of the DFT code's r²SCAN, and partly on structures that a learned potential relaxed, and DFT didn't."]}, "run_times": {"this_calculation": ["r²SCAN single point with Bader charges, stopped by an error, 3 runs (20 atoms, 180 k-points): 1.9 to 2.3 min each on 16 vCPUs (AMD EPYC), summing to 6.2 min."]}}